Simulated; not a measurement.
{"subject": "Segregation of Cu in place of Ni to the coincidence interface of Si-terminated NiSi2(111) with N-terminated TiN(111)", "series": ["Guests in place of Ni at the coincidence interface of Si-terminated NiSi2(111) with N-terminated TiN(111), in which the guest changes", "Cu in place of Ni at the interfaces of NiSi2 (fluorite), in which the other material or the faces that meet changes"], "method": "Plane-wave PAW r²SCAN, at a cutoff of 510 eV, with no spin–orbit coupling, zero-point energy or entropy. The periodic cell has 192 sites and one guest for every 0.88 nm² of the interface, 10.1 Å from its images. Its size is fixed, and its second interface, whose atoms are held, is 16.2 Å away across the NiSi2. The learned potential PET-MAD proposed forms at the interface from 47 starts. r²SCAN relaxed 7 of those forms, mostly the likeliest to be lowest. The perfect crystal, in a cell of 96 sites, was searched likewise. Throughout, the perfect crystal included, the guest replaces one Ni atom. It may prefer another sort of site, which isn't compared here. A guest beside a vacancy wasn't tried, and a large one may lie lower there. Nor was it tried on the sites of the TiN or inside that, where it may lie lower. Relaxations ran to 0.015 eV/Å, looser than the program's default, on 4 k-points with a Gaussian smearing of 0.25 eV. Each energy is a single point on 27 k-points, at a smearing of 0.15 eV, with a search for lower electronic states, extrapolated to no smearing. In those the program solves a few k-points and interpolates to the rest, which isn't its default, and the search's trials take a coarser mesh. The other cells' meshes are about as dense. The other methods are such single points on r²SCAN's lowest structures, scaled to their own volume of NiSi2: PBEsol (480 eV, lengths × 1.0007) and RPBE (480 eV, lengths × 1.0174). Neighbours are an element's atoms up to 1.25 times as far as its nearest. A segregation energy is a form's energy less that of the guest's lowest form in the perfect crystal, so a negative one means that the interface binds it. Whether the guest would dissolve or precipitate isn't tested.", "known_errors": "In our tests on 6 cases at interfaces, twice the area moved the lowest segregation energy by 0.04 eV on average (8% of the mean size, and at most 0.11 eV), and the change in the work of separation by 0.07 eV on average (8% of the mean size, and at most 0.18 eV). Harder searches on other potentials found a form over 0.05 eV lower, in the bulk or at the interface, in none of 20 random cases, and on the faces in 4 of 20. None of those tests had a compound wire or SiO2. ", "lab_check": "Too few measurements could be compared to pass or fail our segregation energies at interfaces. Against the only one, a loosely measured enthalpy at Al's interface with Al₂O₃, r²SCAN bound the guest too weakly, by 57% of the measured size.", "clean_interface": {"method": "r²SCAN", "surface_cells_of_wire_and_partner": [7, 12], "angle_between_their_shortest_lattice_vectors_deg": 10.9, "wire_strain_percent": 0, "partner_principal_strains_percent": [-2.8, -2.8], "wire_thickness_A": 16.2, "partner_thickness_A": 8.8, "wire_atoms_in_a_full_layer": 21, "wire_atoms_added_at_the_interface": 3, "wires_outer_layers": [{"atoms": 24, "spacing_from_the_partners_first_layer_A": 2.59}], "pairs_across_the_interface": {"Ni-N": {"shortest_A": 3.07}, "Ni-Ti": {"shortest_A": 3.98}, "Si-N": {"shortest_A": 1.75, "within_2.18_A": {"pairs_per_nm2": 18.2, "mean_A": 1.8}}, "Si-Ti": {"shortest_A": 2.71, "within_3.25_A": {"pairs_per_nm2": 17.1, "mean_A": 2.85}}}, "a_layer_of_the_wire": "It has 3 planes, over which its values are means. The outermost plane is 1.34 Å from the partner's first layer.", "work_of_separation_J_m2": 2.69, "parted_face": "The faces keep the interface's own arrangement or number of atoms, so they aren't both perfect.", "work_of_adhesion_against_a_perfect_face_J_m2": 2.26, "work_of_parting_one_layer_within_the_wire_J_m2": 2.46, "doubts": ["Some of these results are doubtful; see the notes after them."], "found_by": "learned potentials' searches over translations and the number of the wire's formula units, with the lowest forms relaxed in r²SCAN. The orientation and termination were chosen, and the interface was kept sharp.", "antisites": "The clean interface already has Si on a site of the crystal's Ni (1.7 Å from the plane) and Ni on a site of the crystal's Si (4.1 Å from the plane). Sites here are named by their atoms in the clean cell. So a guest or vacancy in such an atom's place is really on the other sublattice, and its binding includes that antisite's removal, while the other element in its place restores the crystal's order.", "notes_on_the_results": {"doubts": ["At this strain the bare N-terminated face is metastable. "]}}, "in_the_perfect_crystal": [{"form": "in place of Ni", "r²SCAN": {"site_without_the_guest": {"neighbours": "8 Si at a mean 2.33 Å", "Voronoi_volume_A3": 11.0}, "guest_to_neighbours_A": {"Si": [2.38, 2.38, 2.38, 2.38, 2.38, 2.38, 2.38, 2.38]}, "guest_Voronoi_volume_A3": 11.7, "largest_move_of_the_host_A": 0.05, "guest_Bader_charge_e": -0.67}}], "at_the_interface": [{"form": "in place of Ni, 2.3 Å from the plane", "such_places_per_nm2": 1.14, "r²SCAN": {"site_without_the_guest": {"neighbours": "5 Si at a mean 2.25 Å and 3 Ni at a mean 2.56 Å", "Voronoi_volume_A3": 11.8}, "guest_to_neighbours_A": {"Si": [2.18, 2.32, 2.33, 2.33, 2.39], "Ni": [2.46, 2.49, 2.62]}, "guest_Voronoi_volume_A3": 12.4, "largest_move_of_the_host_A": 0.09, "guest_Bader_charge_e": -0.41, "segregation_energy_eV": -0.99}}, {"form": "in place of Ni, 2.2 Å from the plane (the roomiest site)", "such_places_per_nm2": 1.14, "r²SCAN": {"site_without_the_guest": {"neighbours": "6 Si at a mean 2.31 Å", "Voronoi_volume_A3": 13.5}, "guest_to_neighbours_A": {"Si": [2.32, 2.36, 2.39, 2.4, 2.42, 2.45], "N": [3.02, 3.38, 3.64]}, "guest_Voronoi_volume_A3": 14.4, "largest_move_of_the_host_A": 0.08, "guest_Bader_charge_e": -0.41, "segregation_energy_eV": -0.95}}, {"form": "in place of Ni, 2.2 Å from the plane", "such_places_per_nm2": 1.14, "r²SCAN": {"site_without_the_guest": {"neighbours": "6 Si at a mean 2.32 Å, 1 Ni at a mean 2.53 Å and 3 N at a mean 3.40 Å", "Voronoi_volume_A3": 12.7}, "guest_to_neighbours_A": {"Si": [2.29, 2.3, 2.36, 2.4, 2.45, 2.54], "Ni": [2.51], "N": [3.03, 3.47, 3.66]}, "guest_Voronoi_volume_A3": 13.6, "largest_move_of_the_host_A": 0.09, "guest_Bader_charge_e": -0.4, "segregation_energy_eV": -0.94}}, {"form": "in place of Ni, 2.3 Å from the plane", "such_places_per_nm2": 1.14, "r²SCAN": {"site_without_the_guest": {"neighbours": "7 Si at a mean 2.35 Å and 1 Ni at a mean 2.51 Å", "Voronoi_volume_A3": 11.7}, "guest_to_neighbours_A": {"Si": [2.35, 2.36, 2.36, 2.37, 2.38, 2.55, 2.58], "Ni": [2.48], "N": [3.08, 3.51, 3.84]}, "guest_Voronoi_volume_A3": 12.6, "largest_move_of_the_host_A": 0.15, "guest_Bader_charge_e": -0.46, "segregation_energy_eV": -0.78}}, {"form": "in place of Ni, 2.3 Å from the plane", "such_places_per_nm2": 1.14, "r²SCAN": {"site_without_the_guest": {"neighbours": "7 Si at a mean 2.34 Å", "Voronoi_volume_A3": 12.5}, "guest_to_neighbours_A": {"Si": [2.23, 2.29, 2.3, 2.32, 2.46, 2.46, 2.77]}, "guest_Voronoi_volume_A3": 13.5, "largest_move_of_the_host_A": 0.1, "guest_Bader_charge_e": -0.6, "segregation_energy_eV": -0.64}}, {"form": "in place of Ni, 2.4 Å from the plane", "such_places_per_nm2": 1.14, "r²SCAN": {"site_without_the_guest": {"neighbours": "7 Si at a mean 2.32 Å", "Voronoi_volume_A3": 12.1}, "guest_to_neighbours_A": {"Si": [2.26, 2.29, 2.34, 2.38, 2.39, 2.5, 2.54]}, "guest_Voronoi_volume_A3": 13.1, "largest_move_of_the_host_A": 0.1, "guest_Bader_charge_e": -0.66, "segregation_energy_eV": -0.61}}, {"form": "in place of Ni, 2.3 Å from the plane (the tightest site)", "such_places_per_nm2": 1.14, "r²SCAN": {"site_without_the_guest": {"neighbours": "7 Si at a mean 2.29 Å", "Voronoi_volume_A3": 11.4}, "guest_to_neighbours_A": {"Si": [2.28, 2.29, 2.33, 2.33, 2.36, 2.4, 2.43]}, "guest_Voronoi_volume_A3": 12.3, "largest_move_of_the_host_A": 0.1, "guest_Bader_charge_e": -0.82, "segregation_energy_eV": -0.54}}], "lowest_form": {"segregation_energy_eV": {"r²SCAN": -0.99, "PBEsol": -0.86, "RPBE": -0.77}, "agreement": "The methods agree on the sign. In r²SCAN, PBEsol and RPBE the interface binds the guest. They span 0.22 eV, or 22% of the largest."}, "cohesion": {"method": "The cell is parted between its two materials by 13 Å of vacuum, with a dipole correction, and relaxed. The change in the work of separation is the guest's energy on the faces less that in its lowest form at the interface (Rice and Wang's measure), so a positive one strengthens it and a negative one embrittles it. This is ideal brittle parting, with no plasticity, and it matters only as far as the guest gathers there. r²SCAN relaxed 3 of the potential's forms on the faces. The two materials stay joined at the cell's second interface.", "lab_check": "This sort missed its lab check, of the sign of a guest's effect on adhesion. With the guest in the lowest form that counted on either face, r²SCAN (in some cases r²SCAN+rVV10) had the right sign in 12 of 13 cases where it lowers a measured adhesion, and in 6 of 11 where it raises one (3 of 11 before we found values on oxides' faces unsound, and stopped counting them). With the guest kept on the wire's face those were 9 of 13 and 9 of 11. Most of the measurements are loose, and a bare face can be far more reactive than a real one.", "doubts": ["Some of these results are doubtful; see the notes after them."], "with_the_guest_on_the_face_of_the_wire": {"form": "in place of Ni, 1.4 Å beneath the outermost plane of the face of NiSi2, though open to the vacuum", "r²SCAN": {"site_without_the_guest": {"neighbours": "6 Si at a mean 2.36 Å and 3 Ni at a mean 2.56 Å", "Voronoi_volume_A3": 12.1}, "guest_off_that_site_A": 0.7, "guest_to_neighbours_A": {"Si": [2.34, 2.43, 2.48, 2.58, 2.76, 2.77], "Ni": [2.46, 2.48]}, "largest_move_of_the_host_A": 1.16, "guest_Bader_charge_e": -0.07, "change_in_work_function_eV": 0.17, "segregation_energy_eV": -1.54}, "change_in_work_of_separation_eV_per_guest": {"r²SCAN": -0.55, "PBEsol": -0.46, "RPBE": -0.5}, "at_this_coverage": {"r²SCAN": {"J_m2": -0.1, "percent_of_the_clean_work": -3.7}}, "agreement": "The methods agree on the sign. In r²SCAN, PBEsol and RPBE it lowers the work of this parting, which may not be the easiest. They span 0.09 eV, or 16% of the largest."}, "with_the_guest_on_the_face_of_the_other_material": "No form there counted, so there's no value, though that parting may be the easier one.", "notes_on_the_results": {"doubts": ["The clean NiSi2 parts more easily within itself, so this isn't where the joint would break, and its own atoms may also gain by staying on the other face.", "So its faces are metastable, and the value of a guest that disturbs them is unsure by up to about 1.1 eV."]}}, "structure": {"about": "The lowest form at the interface, relaxed in r²SCAN, in Å, from the guest outwards. The interface is normal to z.", "cell": [[9.52, 3.298, 0.0], [-7.616, 6.596, 0.0], [-0.016, -0.353, 24.929]], "atoms": "Cu 0.00 0.00 0.00; Si -0.14 0.11 2.18; Si -1.74 -1.28 -0.84; Si -1.96 1.14 0.53; Si 0.20 2.15 -0.87; Si 2.05 -1.02 -0.68; Ni 0.12 -2.46 -0.04; Ni 2.16 1.23 0.02; Ni -1.62 0.95 -1.82; Si 0.21 -2.36 -2.32; Si 2.16 1.08 -2.27; N -0.29 -1.50 2.95; N 1.37 0.73 2.95; Si 0.87 -2.63 2.13; N -1.30 1.06 3.07; Si 1.78 2.28 2.01; Si 0.13 -0.05 -3.76; Si -3.54 -0.52 1.22; Ni -1.69 -1.30 -3.16; Ni 0.29 2.15 -3.18; Ni 2.09 -1.14 -3.06; Si 2.18 -3.40 0.30; Si 4.04 0.03 1.00; Si -1.95 3.50 1.14; Si -1.90 -3.58 1.05; Ni 0.07 4.23 0.03; Si -3.54 2.17 -0.94; Ni -3.57 -2.35 -0.06; N 2.28 -2.13 3.06; N 0.64 3.29 2.96; Ni 3.96 -2.17 -0.13; N -3.35 -0.95 2.93; Ti -1.81 -0.51 4.19; Ti 1.20 -0.97 4.33; Ti 0.16 1.79 4.26; Si 4.09 2.11 -0.70; Si 0.21 4.28 -2.26; Si -3.60 -2.33 -2.31; N 4.24 0.07 2.79; Si -3.51 -0.08 -3.80; N -2.23 -3.72 2.82; Si 4.01 -2.27 -2.37; N 0.64 -4.25 2.91; Si -1.66 3.13 -3.82; Ni -3.62 2.13 -3.19; Ti 3.10 1.14 4.14; Ti -2.69 2.22 4.02; Ti -0.82 -3.21 4.19; N -0.15 0.08 5.44; Si -1.68 -3.45 -3.86; Si 2.17 3.18 -3.89; Ni -5.38 0.99 -0.06; Si 2.09 -3.37 -3.81; Ni 4.08 2.09 -3.14; Si 4.03 -0.11 -3.83; N -4.37 1.68 3.07; Si -1.67 -1.21 -5.42; Si 0.23 2.09 -5.43; Ti 4.00 -1.60 3.93; Si 2.10 -1.18 -5.37; Si -5.47 0.97 -2.33; Si 5.90 -1.20 -0.69; N 2.80 -0.48 5.39; Ti 2.15 -3.74 4.31; N 0.81 -2.65 5.46; N 1.80 2.28 5.41; N -2.06 -2.13 5.38; N -1.10 2.86 5.34; N -3.01 0.62 5.39; Ni 0.22 -0.10 -6.21; Ti -4.58 0.02 4.21; Si -5.74 1.24 2.09; N 5.32 -2.76 2.84; Ni 5.95 -1.24 -3.10; Si -3.56 2.08 -5.43; Ti 1.48 0.64 6.64; Ti -0.44 -1.57 6.67; Ti -1.41 1.17 6.62; N -6.27 -0.34 2.87; Si 4.07 2.09 -5.42; Ti 5.89 0.58 3.97; Ni -3.57 -0.11 -6.21; Ni -1.66 3.19 -6.22; Si -1.68 0.99 -6.97; Ni -1.67 -3.42 -6.21; N 3.73 -3.22 5.36; Si 0.24 -2.31 -6.93; Ni 2.12 -3.40 -6.12; N -1.10 -4.83 5.38; Ni 2.15 3.17 -6.23; Si 2.15 0.97 -6.95; Ni 4.05 -0.13 -6.17; Ti 2.46 -2.12 6.65; N -4.88 -1.61 5.38; Ti 0.51 3.42 6.61; Ti -3.33 -1.04 6.66; Si -7.47 1.94 -0.70; N 5.60 -1.03 5.26; Ti 4.32 0.06 6.62; Ti 0.51 -4.28 6.68; Ti -2.33 -3.75 6.62; N 0.19 1.74 7.79; N 1.14 -1.03 7.86; Ti -4.26 1.71 6.65; N -5.85 1.17 5.46; N -1.78 -0.46 7.88; Si 5.96 -1.24 -5.40; Si -3.57 -2.32 -6.95; Si 0.25 4.28 -6.97; Ti 6.91 -2.12 3.93; Ni -7.39 2.04 -3.11; Si 4.02 -2.33 -6.93; Si 0.22 -0.10 -8.53; N 3.09 1.13 7.88; N -0.78 -3.20 7.91; N -2.67 2.32 7.84; Ti -7.45 0.68 4.26; Ti 5.27 -2.66 6.55; Si -5.47 1.01 -6.94; N 2.11 -3.76 7.91; N 4.04 -1.57 7.89; Ti -0.22 0.16 9.03; Ti -6.15 -0.46 6.66; N -3.61 -2.67 7.94; N -4.58 0.06 7.91; Si -3.59 -0.11 -8.53; Si -1.66 3.18 -8.54; Si -1.66 -3.40 -8.53; Si 2.14 3.17 -8.55; Si 2.13 -3.41 -8.45; Si -7.39 2.06 -5.41; Si 4.04 -0.14 -8.51; Ti 1.76 2.17 9.02; Ni -1.71 1.00 -9.30; Ti -0.98 2.88 9.01; Ni 0.27 -2.31 -9.24; Ti 0.77 -2.63 9.15; Ti 2.68 -0.55 9.16; Ni 2.15 0.94 -9.29; Ti -2.01 -2.04 9.22; Ti -3.03 0.73 9.16; Si -1.62 -1.21 -10.01; Ni -3.58 -2.31 -9.30; Si 0.24 2.08 -10.02; Ni 0.27 4.31 -9.30; N 1.37 0.55 10.20; Ni 4.02 -2.36 -9.24; Ti 3.74 -3.18 9.14; N -1.41 1.32 10.19; Ti -0.98 -4.86 9.17; Si 2.17 -1.24 -10.14; N -0.43 -1.41 10.36; Ti -4.95 -1.59 9.22; N 6.88 -2.07 7.86; N 0.63 3.34 10.19; Ni -5.50 1.03 -9.24; N -7.40 0.63 7.86; N -3.35 -0.94 10.26; Ti 5.64 -1.06 9.19; N 2.38 -2.22 10.41; Ti -5.83 1.12 9.16; Si -3.61 2.07 -10.14; Si 4.01 2.13 -10.00; N 4.29 -0.01 10.26; N -2.25 -3.76 10.26; N 3.23 2.76 10.36; N 0.63 -4.30 10.42; N -4.32 1.82 10.41; Si 0.48 -0.33 11.51; Si 5.92 -1.26 -9.99; Si 0.31 -2.29 -11.60; Si -1.65 0.95 -11.70; Si -1.71 2.54 11.50; Si 2.15 1.01 -11.69; N 5.40 -2.75 10.33; Si 1.84 3.00 11.50; Si 2.11 -3.76 11.30; Ni -1.60 -1.28 -12.21; Si -3.58 -2.32 -11.63; Ni 0.23 2.08 -12.23; Si 0.19 4.28 -11.68; Si -3.51 -0.59 11.94; Si 4.03 -2.40 -11.61; Si 4.08 -0.34 11.94; Si -1.85 -3.79 11.94; Ni 2.20 -1.25 -12.45; Si -7.38 2.12 -10.14; Si -5.55 1.03 -11.61; Ni 4.05 2.17 -12.21; Ni -3.64 2.04 -12.45; Ni 5.85 -1.25 -12.19; Ni -7.40 2.15 -12.45"}, "run_times": ["relaxations with the learned potential PET-MAD, which propose the guest's sites, 3 runs (96 to 192 atoms): 64 to 615 s each on 16 vCPUs (AMD EPYC, Intel Xeon).", "r²SCAN relaxation, 11 runs (96 to 192 atoms): 94 to 636 s each on 8 vCPUs (AMD EPYC, AMD EPYC 9755, Intel Xeon, Intel Xeon 6975P-C).", "r²SCAN single point, with a search for lower electronic states, in the DFT code, 2 runs (96 atoms): 442 to 609 s each on 8 vCPUs (AMD EPYC, Intel Xeon).", "PBEsol stresses of the perfect crystal, for its lattice, in the DFT code (3 atoms): 6 s on 16 vCPUs (AMD EPYC).", "PBEsol single point, with a search for lower electronic states, in the DFT code, 2 runs (96 atoms): 193 to 231 s each on 8 vCPUs (AMD EPYC).", "RPBE stresses of the perfect crystal, for its lattice, in the DFT code (3 atoms): 6 s on 16 vCPUs (AMD EPYC).", "RPBE single point, with a search for lower electronic states, in the DFT code, 2 runs (96 atoms): 277 to 563 s each on 8 vCPUs (AMD EPYC, Intel Xeon).", "r²SCAN single point, with a search for lower electronic states, in the DFT code, 3 runs (192 atoms): 48 to 80 s each on one H100.", "r²SCAN single point, with a search for lower electronic states, in the DFT code, 7 runs (192 atoms): 657 to 1,154 s each on 16 vCPUs (AMD EPYC, Intel Xeon, Intel Xeon 6975P-C).", "PBEsol single point, with a search for lower electronic states, in the DFT code, 4 runs (192 atoms): 30 to 41 s each on one H100.", "RPBE single point, with a search for lower electronic states, in the DFT code, 4 runs (192 atoms): 27 to 49 s each on one H100.", "r²SCAN relaxation, 6 runs (192 atoms): 20 to 36 s each on one H100.", "r²SCAN relaxation (192 atoms): 435 s on 16 vCPUs (Intel Xeon 6975P-C)."]}